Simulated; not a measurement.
{"formula": "CaN2", "space_group": "I4/mmm", "property": "Raman spectrum", "method": {"name": "harmonic modes at Γ, from force constants by displacements in r²SCAN", "program": "The DFT code, with our own scripts for the modes and their symmetries", "known_error": "In our tests on 8 metals, half of 23 measured Raman lines were met within 2.1%, but three were 13 to 15% off."}, "notes": ["Only a few kinds of bond are examined in naming a mode's motion, so it may also stretch others.", "The lines' areas aren't calculated.", "Scattering by magnons is left out.", "The k-points can move a metal's low modes far: in our tests a denser mesh raised one by half in one metal, and made a large imaginary one real in another."], "caution": "Some of these results are doubtful; see the notes after them.", "structure": {"cell": {"a": 3.603, "c": 5.96}, "sites": [["Ca", "2a", 0, 0, 0], ["N", "4e", 0, 0, 0.3943]], "relaxed_in": "r²SCAN", "starting_structure": "a calculated one from the Materials Project"}, "values": {"lines_allowed_by_symmetry": 2, "strongest_line_cm-1": null, "strongest_line_percent_of_area": null, "strongest_line_efficiency_1e-9_per_cm_per_sr": null, "total_efficiency_1e-9_per_cm_per_sr": null, "lines": [{"frequency_cm-1": 275, "symmetry": "Eg", "kinetic_energy_and_motion": "N 100%; turns N₂ groups"}, {"frequency_cm-1": 1524, "symmetry": "A1g", "kinetic_energy_and_motion": "N 100%; stretches N–N"}], "optical_modes_by_where_symmetry_allows_them": {"Raman": "A1g + Eg", "infrared": "A2u + Eu"}}, "ground_state": {"method": "r²SCAN", "program": "dft", "energy_above_hull_meV_per_atom": 0, "magnetic_order": "antiferromagnetic"}, "notes_on_the_results": {"notes": ["In r²SCAN the crystal has no gap, so any laser would be in resonance.", "A separate calculation of its harmonic spectrum, by frozen waves, found no imaginary mode at its own wavevectors.", "The remaining notes are on the crystal's structure and ground state.", "Only some starts reach its moments, and DFT often gives such a metal moments that the real one lacks, so this one's may not be real.", "The ground state's bands, in r²SCAN, touch or overlap only slightly, and that functional can close a real gap."]}, "run_times": {"this_property": ["r²SCAN finite-difference Γ-point phonons with their ground state (6 atoms, 1,210 k-points, spin-polarised): 2.0 min on 16 vCPUs (Intel Xeon)."]}}